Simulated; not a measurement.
{"formula": "Ba4Sb2O", "space_group": "P2_1/m", "property": "orbital make-up of the electronic states", "method": {"name": "r²SCAN+rVV10, with Löwdin's projections of the states", "program": "our DFT code", "known_error": "In our tests on 61 crystals, our DFT code and VASP agreed within 0.05 eV on a centre and 1 point on a share nine times in ten, but another choice of orbitals often changes a share by 10 to 60% of itself, and typically moves a centre by 0.1 eV, or by 0.3 for an early metal's d and 0.7 for a metal's p."}, "notes": ["Our DFT code projects the states on free atoms' orbitals, made orthogonal by Löwdin's method, and our own script averages over energy, so counts and shares are approximate.", "A shell's centre is the mean energy of the middle 80% of its filled states, over all its element's atoms, and its marks are the means around their 10% and 90% points. Its count includes its share of the bonds, so a formally empty shell has one too.", "What a shell has below the lowest energy that is counted, as in the 2s bands of N, O and F, is left out, so its count can be short.", "Energies are from the valence-band top, and states are counted down to −12 eV, or −17 for Ba 5p and Sb 5s. A shell may have gaps between its marks, so its centre is a mean and needn't be a level. Weight in a distant band can pull a mark far out, and the centre too.", "The shares of the highest filled and the lowest empty state are means over any states that are degenerate with them. Those within 0.3 eV can differ, since a flatter band nearby can outweigh that state.", "The rest of the states lies in shells that aren't named, such as most elements' outer s, or in no orbital, as between the atoms. Most metals' empty p shells aren't projected on, so their neighbours' counts and shares take in part of that weight.", "The empty d shell of Ba is projected on for the shares, and not for the counts.", "The d shell of Ba is wide enough to take in part of the neighbours' states, so its weight in the filled states can be too high.", "These states are calculated without spin–orbit coupling, which would split Ba 5p and Sb 5p.", "The remaining notes are on the crystal's structure and ground state.", "Without spin–orbit coupling, a narrow gap in r²SCAN+rVV10 of a compound of Sb, Te, Hg or Tl can be too wide as well as too narrow.", "With spin–orbit coupling a gap in r²SCAN+rVV10 is usually too narrow, so it needn't be nearer the real one than the gap without."], "structure": {"cell": {"a": 7.247, "b": 7.553, "c": 10.322, "beta": 111.2}, "sites": [["Ba", "2e", 0.0828, 0.25, 0.3531], ["Ba", "2e", 0.1272, 0.25, 0.9477], ["Ba", "4f", 0.4819, 0.5012, 0.7318], ["Sb", "2e", 0.7026, 0.25, 0.0406], ["Sb", "2e", 0.8019, 0.25, 0.5843], ["O", "2e", 0.2955, 0.25, 0.211]], "relaxed_in": "r²SCAN+rVV10", "starting_structure": "a calculated one from the Alexandria database"}, "values": {"filled_shells": {"Ba 5p": {"electrons_per_atom": 5.9, "centre_eV": -13.21, "lower_mark_eV": -13.6, "upper_mark_eV": -12.7}, "Sb 5s": {"electrons_per_atom": 1.8, "centre_eV": -7.62, "lower_mark_eV": -7.8, "upper_mark_eV": -7.5}, "Sb 5p": {"electrons_per_atom": 4.8, "centre_eV": -0.79, "lower_mark_eV": -1.4, "upper_mark_eV": -0.3}, "O 2p": {"electrons_per_atom": 5.2, "centre_eV": -3.03, "lower_mark_eV": -3.1, "upper_mark_eV": -2.8}}, "shares_within_0.3_eV_of_the_valence_band_top_percent": {"Sb 5p": 74, "Ba 5d": 19, "O 2p": 1, "the rest": 5}, "shares_within_0.3_eV_of_the_conduction_band_bottom_percent": {"Ba 5d": 78, "Sb 5p": 3, "Sb 5s": 2, "O 2p": 1, "the rest": 16}, "shares_of_the_highest_filled_state_percent": {"Sb 5p": 77, "Ba 5d": 15, "O 2p": 4, "the rest": 4}, "shares_of_the_lowest_empty_state_percent": {"Ba 5d": 89, "Sb 5p": 1, "the rest": 9}}, "ground_state": {"method": "r²SCAN+rVV10", "program": "our DFT code", "energy_above_hull_meV_per_atom": 63, "magnetic_order": "none"}, "notes_on_the_results": {"notes": ["The highest energy at which Ba 5p holds most of the states is −12.29 eV, and the next band begins 4.30 eV above that.", "The remaining notes are on the crystal's structure and ground state.", "The crystal lies 63 meV per atom above another structure of this formula, one built by analogy with a form of Ba₄Bi₂O, in space group I4mm.", "Another structure of this formula, one from the Materials Project in space group I4/mmm, lies 59 meV per atom below the crystal."]}, "run_times": {"this_property": ["Our DFT code, r²SCAN+rVV10 single point with density of states, 2 runs (14 atoms, 48 k-points, 384-point k-mesh for the density of states): 48 s each on 16 vCPUs (AMD EPYC).", "Of these, the runs added for the analysis of the shells (methods run: r²SCAN+rVV10) used 13 vCPU-minutes.", "Of these, the runs added for the analysis of the band edges (methods run: r²SCAN+rVV10) used 13 vCPU-minutes.", "A calculation may also rest on runs that weren't added for it."]}}